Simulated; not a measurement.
{"formula": "CaS", "space_group": "Fm-3m", "property": "the optical frequencies, with the atoms that move in each", "method": {"name": "lattice dynamics at Γ, starting from the crystal as relaxed in vdW-DF-cx", "program": "VASP 6.6.1", "run_in": "vdW-DF-cx", "as_run": ["VASP calculated the vibrations at Γ from displacements in vdW-DF-cx, for the relaxed crystal."], "in_general": "The harmonic frequencies at the zone centre of the primitive cell are calculated in the ground state's own method and magnetic order, for a metal or an insulator. They leave out the longitudinal shift, anharmonicity and the rest of the zone, so they can't show that a crystal is stable. Against 15 or more crystals' measurements, r²SCAN's and HSE06's highest frequency was typically 2 or 3% off, more if soft. Our DFT code gives the force constants, or VASP the forces on displaced atoms, from which our own scripts take them. The scripts impose the crystal's symmetry and the acoustic sum rule, and find the modes."}, "notes": ["VASP calculated the vibrations at Γ from displacements in vdW-DF-cx, for the relaxed crystal."], "values": {"lowest_optical_vibration_at_Γ_in_cm⁻¹": 234, "highest_vibration_at_Γ_without_the_longitudinal_shift_in_cm⁻¹": 234}, "structure": {"cell": {"a": 5.644}, "sites": [["Ca", "4a", 0, 0, 0], ["S", "4b", 0.5, 0.5, 0.5]], "relaxed_in": "vdW-DF-cx", "starting_structure": "a measured one from the Crystallography Open Database"}, "notes_on_the_results": {"notes": ["Optical vibrations at Γ in cm⁻¹: 234 (×3). Its kinetic energy is 56% S and 44% Ca. In a polar crystal these are the transverse frequencies.", "Each element's frequency in cm⁻¹, if one of its atoms moved in every primitive cell, all in step, with the other atoms held, as a root mean square over sites and directions: Ca 156 and S 175. That leaves out the forces between an atom and its own copies, the nearest 4.0 Å away, so an atom that moved alone could be far faster. The root mean square of all the frequencies at Γ, with the three acoustic ones as zero, is 166 cm⁻¹."]}, "run_times": {"this_calculation": ["VASP, vdW-DF-cx forces in one displaced cell for Γ phonons, 2 runs (2 atoms, 6×6×6 k-mesh): 15 to 19 s each on 16 vCPUs (AMD EPYC)."]}}